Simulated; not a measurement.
{"material": "amorphous SiO₂/largely crystalline HfO₂ with an oxide layer of 75% Dy and 25% Ta", "family": "dipole layers between amorphous silica and largely crystalline hafnia", "design": {"dopant": "Dy", "codopant": "Ta", "share": 25}, "added_cations_1e14_per_cm2": {"Dy": 5.44, "Ta": 1.81}, "method": "Learned potentials made this structure. NEP89 quenched the two films, and PET-MAD relaxed them, and then, with every mass set to 25 u, melted the middle of the stack at 5000 K, held it at 3200 K for 4.5 ps, cooled it to 1400 K in 9 ps and then to 100 K, and relaxed it. r²SCAN in our DFT code at 500 eV (PAW, Γ point, dipole correction) then relaxed it for up to 12 steps, towards 0.12 eV/Å. Atoms tagged 0 stayed where the potentials put them, and those tagged 2 moved as one body. The undoped stacks' and crystalline oxides' values were calculated beforehand in our DFT code, with the same PAW files. A threshold shift is the vacuum step of a blank, which is the same stack with a layer of HfO₂, less this stack's. The learned potential is poor for open 4f shells, so it melted Y in place of Dy, and only the DFT relaxation tells the two apart. There Dy is trivalent, with its 4f electrons held in the core, so their levels are left out of the gap.", "check_against_measurements": "This method missed its check: for six elements, differences between mean shifts were 0.32 V off, where 0.25 was allowed and predicting no change gives 0.44. That supports a large change's direction, and not its size. The other quantities are unchecked. Measured with Dy alone, in other stacks: about −0.25 V from a 1 nm cap, of which an unknown share reached the interface (Van Elshocht et al., Journal of Vacuum Science and Technology B 27, 209, 2009).", "limits": "There is no silicon channel, gate metal or fixed charge, and the layer was put at the interface by hand. The potentials have no explicit long-range electrostatics. PET-MAD's energies favour large dipoles more than r²SCAN's do, so it probably exaggerates differences between layers. The slab's free faces can set its gap. The melt's height is fixed by an assumed volume for each oxide, which the added thickness mostly repeats.", "note": "This is one small glass. Its step scatters from glass to glass by 0.6 to 1.2 V, depending on the layer, so only the mean of many is a prediction. A state's shares are as our DFT code divides it among the atoms, and another division would give other shares.", "caution": "Some of these results are doubtful; see the notes after them.", "zero_of_the_shifts": "The blank only adds HfO₂ to HfO₂, which should shift nothing, yet its vacuum step lies 0.26 ± 0.05 V from that of the stack with no layer, for an unknown cause. So the zero of these shifts is unsure by about that much, and those from the blank were mostly more negative than the measured ones.", "threshold_shift_of_all_cells_V": {"mean": -0.302, "standard_error": 0.072, "cells": 127, "mean_from_the_stack_with_no_layer": -0.039}, "r2SCAN": {"vacuum_step_hafnia_less_silica_eV": -1.387, "slab_gap_eV": 4.053, "highest_filled_state_shares": {"O": 0.94, "Si": 0.0, "Hf": 0.04, "Dy": 0.01, "Ta": 0.0}, "lowest_empty_state_shares": {"O": 0.42, "Si": 0.01, "Hf": 0.12, "Dy": 0.04, "Ta": 0.41}, "threshold_shift_V": -0.308, "largest_force_left_eV_per_angstrom": 0.073, "dopants": {"Dy": {"effective_coordination_number": 4.9, "oxygen_bond_angstrom": 2.231, "share_of_its_oxygens_on_Si": 0.32, "share_of_its_oxygens_on_Hf": 0.68}, "Ta": {"effective_coordination_number": 4.04, "oxygen_bond_angstrom": 1.873, "share_of_its_oxygens_on_Si": 0.33, "share_of_its_oxygens_on_Hf": 0.56}}, "Si_O_Si_bridges": 42, "oxygens_on_one_Si": 12, "O_O_bonds": 0}, "structure_from_the_learned_potentials": {"cell_angstrom": [10.5, 10.5, 29.0], "elements": "O O O O O Si Si O O O O O O O Si O O Si O O O Si Si Si Si O O Si O O O Si O Si O O O O O O O Si O O O Si O Si O O Si Si O O Si O Si O O Si Si O O O Si O Si O O Si O Si O O O O Hf Hf O Hf Hf O O O O O O O O Hf O O Hf Hf O Hf O Hf Hf O O O Hf O Hf Hf O Hf O Hf O O O O Hf O Hf Hf O Hf O Hf O Hf O O O O O O O O O O O O O O O Hf Hf Hf O O Dy Ta Dy Dy O Dy O O O Ta Dy O O O O O O O Dy O O O", "tags": "0001000011000001111000010111010011111001001001101011111011010011100111102112122122111112222121222111112112221121221212221112111222121122212121121111111111111111111111", "positions_angstrom": [[8.595, 2.858, 5.017], [7.49, 2.323, 7.327], [4.572, 2.184, 7.611], [4.789, 6.592, 11.222], [8.938, 7.068, 8.268], [7.246, 3.088, 5.918], [4.482, 1.883, 6.022], [7.182, 4.684, 6.2], [8.004, 3.153, 11.591], [3.63, 0.623, 9.528], [0.291, 10.341, 7.681], [3.583, 8.041, 5.565], [9.866, 8.601, 5.975], [5.073, 6.066, 6.129], [10.054, 2.414, 5.619], [10.402, 4.152, 11.091], [2.416, 5.229, 11.837], [4.944, 1.504, 9.075], [5.007, 2.742, 10.119], [5.875, 2.416, 5.338], [7.478, 7.368, 6.167], [3.532, 6.531, 6.169], [8.811, 2.454, 8.249], [5.417, 7.998, 10.743], [6.568, 6.095, 6.704], [8.723, 3.772, 9.112], [2.003, 9.185, 10.244], [4.696, 2.662, 11.708], [2.935, 6.519, 7.69], [3.545, 4.88, 9.614], [10.207, 0.818, 5.281], [3.209, 9.513, 6.152], [4.874, 4.273, 12.053], [0.722, 9.717, 11.121], [10.321, 1.833, 15.746], [0.35, 8.994, 12.458], [8.993, 1.163, 9.217], [2.65, 5.409, 5.355], [6.499, 6.269, 8.324], [6.268, 0.67, 9.414], [4.184, 0.282, 5.777], [2.167, 3.931, 5.896], [1.145, 5.828, 9.586], [8.343, 9.506, 7.794], [10.048, 2.59, 7.229], [7.713, 6.702, 9.349], [1.954, 3.113, 16.477], [9.527, 10.202, 8.691], [8.26, 5.722, 10.537], [0.786, 3.398, 5.193], [3.932, 5.247, 11.138], [2.127, 1.283, 12.54], [9.931, 9.535, 10.092], [4.496, 8.566, 9.597], [0.881, 5.437, 11.158], [2.064, 4.099, 7.531], [3.275, 9.571, 9.319], [3.114, 2.351, 11.89], [1.741, 9.798, 5.557], [8.816, 4.162, 10.682], [8.673, 8.107, 6.999], [3.147, 9.31, 7.755], [0.357, 6.339, 12.366], [7.614, 9.867, 12.757], [6.368, 8.978, 13.228], [3.262, 2.797, 5.492], [2.335, 5.307, 8.601], [6.972, 7.872, 10.241], [7.741, 3.796, 15.775], [1.031, 2.779, 15.135], [10.07, 6.844, 17.443], [0.245, 10.005, 6.091], [3.946, 2.74, 23.916], [4.902, 2.788, 20.342], [8.532, 5.96, 14.384], [1.505, 2.74, 23.977], [8.918, 0.911, 19.906], [2.654, 4.489, 23.551], [9.154, 7.989, 21.963], [1.238, 7.647, 16.561], [0.066, 6.238, 22.453], [9.195, 9.744, 23.913], [2.358, 3.047, 19.718], [4.034, 5.135, 18.117], [9.444, 6.208, 20.031], [3.13, 7.412, 13.576], [5.212, 10.366, 19.615], [9.194, 2.744, 23.915], [6.753, 2.741, 23.97], [2.653, 0.989, 23.55], [6.434, 0.992, 22.152], [2.344, 6.074, 20.235], [7.9, 4.491, 23.544], [3.575, 4.637, 19.986], [1.505, 9.738, 23.976], [0.068, 2.741, 22.447], [9.157, 0.997, 21.959], [1.013, 2.689, 18.357], [1.248, 10.03, 18.856], [1.831, 8.208, 18.409], [3.376, 4.546, 14.322], [10.329, 9.357, 17.307], [2.653, 7.988, 23.553], [5.26, 9.016, 12.005], [1.832, 5.834, 13.967], [5.316, 6.242, 22.443], [6.43, 4.492, 22.153], [7.901, 7.99, 23.545], [2.637, 9.946, 20.267], [6.952, 2.931, 17.313], [3.906, 0.992, 21.965], [0.997, 0.815, 11.477], [6.754, 6.242, 23.968], [3.947, 9.744, 23.922], [9.208, 7.861, 18.967], [3.905, 7.995, 21.966], [3.807, 4.428, 16.224], [7.903, 0.992, 23.542], [1.182, 0.99, 22.161], [0.069, 9.739, 22.446], [5.18, 6.166, 20.195], [8.899, 4.288, 19.707], [2.41, 1.044, 18.237], [5.316, 2.741, 22.444], [5.532, 5.648, 16.091], [7.449, 7.543, 18.122], [10.038, 4.047, 18.047], [1.18, 4.492, 22.165], [1.507, 6.239, 23.983], [3.949, 6.242, 23.919], [5.08, 2.901, 16.828], [6.754, 9.742, 23.971], [0.393, 7.115, 14.825], [10.352, 9.704, 20.261], [9.151, 4.497, 21.96], [3.903, 4.495, 21.963], [9.195, 6.24, 23.924], [10.228, 2.732, 20.296], [1.182, 7.985, 22.164], [3.76, 1.172, 19.867], [5.315, 9.742, 22.447], [5.818, 6.223, 18.122], [7.791, 2.403, 19.256], [6.432, 7.992, 22.154], [3.468, 7.863, 19.802], [9.384, 0.276, 16.352], [7.327, 1.058, 11.288], [6.309, 9.552, 17.991], [7.639, 0.843, 16.897], [9.51, 5.174, 16.04], [2.49, 9.162, 15.687], [4.84, 7.966, 18.021], [5.365, 9.366, 14.522], [3.496, 9.098, 14.161], [6.598, 5.331, 14.187], [6.845, 7.461, 13.43], [9.09, 9.648, 15.004], [8.062, 9.749, 19.242], [0.518, 4.229, 14.636], [2.935, 10.441, 13.007], [7.279, 4.716, 18.421], [2.326, 6.043, 16.116], [9.282, 7.872, 13.432], [1.602, 1.906, 13.933], [5.666, 1.696, 12.491], [10.237, 1.082, 18.324]]}, "structure_after_r2SCAN": {"cell_angstrom": [10.5, 10.5, 29.0], "elements": "O O O O O Si Si O O O O O O O Si O O Si O O O Si Si Si Si O O Si O O O Si O Si O O O O O O O Si O O O Si O Si O O Si Si O O Si O Si O O Si Si O O O Si O Si O O Si O Si O O O O Hf Hf O Hf Hf O O O O O O O O Hf O O Hf Hf O Hf O Hf Hf O O O Hf O Hf Hf O Hf O Hf O O O O Hf O Hf Hf O Hf O Hf O Hf O O O O O O O O O O O O O O O Hf Hf Hf O O Dy Ta Dy Dy O Dy O O O Ta Dy O O O O O O O Dy O O O", "tags": "0001000011000001111000010111010011111001001001101011111011010011100111102112122122111112222121222111112112221121221212221112111222121122212121121111111111111111111111", "positions_angstrom": [[8.595, 2.858, 5.017], [7.49, 2.323, 7.327], [4.572, 2.184, 7.611], [4.798, 6.658, 11.221], [8.938, 7.068, 8.268], [7.246, 3.088, 5.918], [4.482, 1.883, 6.022], [7.182, 4.684, 6.2], [8.011, 3.181, 11.599], [3.651, 0.657, 9.526], [0.291, 10.341, 7.681], [3.583, 8.041, 5.565], [9.866, 8.601, 5.975], [5.073, 6.066, 6.129], [10.054, 2.414, 5.619], [10.405, 4.226, 11.136], [2.426, 5.31, 11.801], [4.98, 1.503, 9.056], [5.131, 2.764, 10.072], [5.875, 2.416, 5.338], [7.478, 7.368, 6.167], [3.532, 6.531, 6.169], [8.811, 2.454, 8.249], [5.442, 8.056, 10.736], [6.568, 6.095, 6.704], [8.76, 3.764, 9.129], [2.028, 9.223, 10.239], [4.734, 2.732, 11.644], [2.935, 6.519, 7.69], [3.556, 4.901, 9.607], [10.207, 0.818, 5.281], [3.209, 9.513, 6.152], [4.923, 4.334, 11.988], [0.756, 9.798, 11.093], [10.396, 1.985, 15.616], [0.423, 9.157, 12.483], [8.99, 1.162, 9.211], [2.65, 5.409, 5.355], [6.499, 6.269, 8.324], [6.278, 0.636, 9.401], [4.184, 0.282, 5.777], [2.167, 3.931, 5.896], [1.132, 5.84, 9.549], [8.343, 9.506, 7.794], [10.048, 2.59, 7.229], [7.708, 6.711, 9.343], [2.049, 3.263, 16.33], [9.527, 10.202, 8.691], [8.244, 5.729, 10.528], [0.786, 3.398, 5.193], [3.947, 5.311, 11.117], [2.158, 1.407, 12.403], [9.955, 9.544, 10.091], [4.528, 8.617, 9.586], [0.881, 5.514, 11.131], [2.064, 4.099, 7.531], [3.295, 9.605, 9.31], [3.135, 2.477, 11.733], [1.741, 9.798, 5.557], [8.828, 4.186, 10.692], [8.673, 8.107, 6.999], [3.147, 9.31, 7.755], [0.388, 6.51, 12.265], [7.628, 9.95, 12.757], [6.371, 9.082, 13.248], [3.262, 2.797, 5.492], [2.335, 5.307, 8.601], [6.994, 7.894, 10.239], [7.788, 3.959, 15.644], [1.111, 2.92, 15.009], [10.117, 6.986, 17.291], [0.245, 10.005, 6.091], [4.06, 2.978, 23.774], [5.005, 3.013, 20.201], [8.625, 5.996, 14.118], [1.618, 2.977, 23.835], [9.011, 1.113, 19.774], [2.768, 4.727, 23.409], [9.268, 8.226, 21.821], [1.29, 7.777, 16.464], [0.179, 6.476, 22.311], [9.308, 9.982, 23.771], [2.468, 3.269, 19.559], [4.115, 5.348, 17.97], [9.462, 6.436, 19.845], [3.142, 7.583, 13.472], [5.294, 10.626, 19.411], [9.308, 2.981, 23.773], [6.866, 2.979, 23.828], [2.766, 1.226, 23.408], [6.547, 1.229, 22.01], [2.44, 6.295, 20.091], [8.014, 4.728, 23.402], [3.678, 4.858, 19.847], [1.618, 9.975, 23.834], [0.181, 2.978, 22.305], [9.27, 1.235, 21.817], [1.092, 2.884, 18.231], [1.336, 10.219, 18.736], [1.916, 8.402, 18.276], [3.475, 4.741, 14.213], [10.329, 9.503, 17.274], [2.767, 8.225, 23.411], [5.3, 9.083, 11.992], [1.888, 5.995, 13.88], [5.429, 6.479, 22.301], [6.543, 4.729, 22.011], [8.014, 8.228, 23.403], [2.731, 10.162, 20.138], [7.018, 3.114, 17.196], [4.02, 1.229, 21.823], [1.018, 0.919, 11.36], [6.867, 6.479, 23.826], [4.06, 9.981, 23.78], [9.252, 8.085, 18.765], [4.019, 8.233, 21.824], [3.893, 4.586, 16.111], [8.017, 1.229, 23.4], [1.296, 1.228, 22.019], [0.182, 9.976, 22.304], [5.279, 6.392, 20.035], [8.996, 4.508, 19.531], [2.472, 1.241, 18.104], [5.43, 2.978, 22.302], [5.624, 5.788, 15.955], [7.517, 7.77, 17.89], [10.128, 4.241, 17.878], [1.294, 4.729, 22.023], [1.62, 6.476, 23.841], [4.063, 6.479, 23.777], [5.143, 3.044, 16.732], [6.868, 9.979, 23.829], [0.406, 7.22, 14.744], [10.44, 9.971, 20.148], [9.265, 4.735, 21.818], [4.016, 4.733, 21.821], [9.308, 6.478, 23.782], [10.338, 2.946, 20.138], [1.295, 8.223, 22.022], [3.84, 1.409, 19.723], [5.429, 9.98, 22.305], [5.9, 6.432, 17.953], [7.901, 2.613, 19.104], [6.545, 8.23, 22.012], [3.57, 8.074, 19.662], [9.453, 0.448, 16.265], [7.313, 1.105, 11.273], [6.379, 9.77, 17.801], [7.708, 1.036, 16.751], [9.571, 5.334, 15.863], [2.435, 9.353, 15.553], [4.92, 8.175, 17.872], [5.359, 9.532, 14.506], [3.494, 9.265, 14.066], [6.661, 5.409, 14.038], [6.839, 7.578, 13.501], [9.176, 9.775, 14.95], [8.121, 9.961, 19.097], [0.595, 4.368, 14.509], [2.991, 10.582, 12.856], [7.365, 4.926, 18.264], [2.382, 6.191, 16.013], [9.318, 8.003, 13.369], [1.674, 2.051, 13.801], [5.648, 1.749, 12.47], [10.316, 1.274, 18.173]]}, "notes_on_the_results": {"known_limit": "Where our DFT code holds a lanthanide's 4f shell in the core, it uses pslibrary's PAW files with an added f projector. That projector was set by agreement with VASP, so a repeat in VASP isn't wholly independent. "}, "run_times": ["melt and quench of 2 cells with the learned potential PET-MAD, 64 runs (166 atoms): 2,088 to 6,981 s each on 4 vCPUs (AMD EPYC, Intel Xeon).", "r²SCAN relaxation in our DFT code, 127 runs (166 atoms): 126 to 1,321 s each on 16 vCPUs (AMD EPYC, Intel Xeon).", "HSE06 single point in our DFT code, 4 runs (166 atoms): 553 to 970 s each on 16 vCPUs (AMD EPYC, Intel Xeon)."]}